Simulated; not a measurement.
{"series": "Si(CH3)(CHCH2)*, on the clean faces of conductors", "what_changes": "the face", "about": "These values are gathered from the members' own records, and the series may have further members that aren't given here. A pair of members is compared in the methods that have both. The methods disagree on it if two put it in opposite orders, each by more than any stated margin, and it's otherwise too close to tell if one is within that margin. Signs are counted likewise. A percentage is null where the mean size is within the margin. Agreement between methods doesn't show that they're right.", "quantities": [{"quantity": "the energy of 3 CH4(g) + SiH4(g) → Si(CH3)(CHCH2)* + 5 H2(g), in eV", "methods_and_checks": ["Plane-wave PAW DFT. rev-vdW-DF2 made the structures and vibrations, from starts that learned potentials proposed, and r²SCAN+rVV10, optB88-vdW and RPBE are single points on those structures. optB88-vdW is close kin to rev-vdW-DF2, so their agreement shows little, and RPBE has no dispersion, so it binds large fragments too weakly. A star marks what is adsorbed. Each fragment is alone in its cell on a clean face, where a film that grows is crowded and rough. Energies are electronic, with no zero-point energy unless they say so. Against 9 binding energies of H, O and small molecules on Ru, Rh and Ir, derived from measurements, the mean absolute error was 0.33 eV (29% of the mean size) in rev-vdW-DF2, 0.49 (43%) in r²SCAN+rVV10, 0.33 (29%) in optB88-vdW and 0.29 (25%) in RPBE. In rev-vdW-DF2, all of them were too strong. RPBE's error is mostly that of NH₃ and two alkanes, which it binds too weakly or not at all. In rev-vdW-DF2, 7 differences between them of over 0.2 eV (0.61 on average) were 25% off, and 100% had the right sign. So rev-vdW-DF2 missed our pass mark (0.2 eV and 25%, with differences under 50% off and 85% right in sign). Trends between faces are barely tested. No measured case had a halogen, a precursor or a large ligand, or was on Mo or a compound."], "members": [{"member": "Cu(111)", "rev-vdW-DF2": 2.2, "r²SCAN+rVV10": 2.2, "optB88-vdW": 2.23, "RPBE": 3.45}, {"member": "θ-CuAl₂(001)", "rev-vdW-DF2": 1.45, "r²SCAN+rVV10": 1.76, "optB88-vdW": 1.32, "RPBE": 2.38}, {"member": "θ-CuAl₂(101)", "note": "It moves an atom of the slab by 0.9 Å, so it doesn't simply lie on the face as that was cut.", "rev-vdW-DF2": 2.28, "r²SCAN+rVV10": 2.41, "optB88-vdW": 2.32, "RPBE": 3.46}], "agreement": {"margin": 0.05, "all methods but RPBE": {"on_each_member's_sign": {"agree": 3, "disagree": 0}, "on_each_pair's_order": {"agree": 3, "disagree": 0}}, "all methods": {"on_each_member's_sign": {"agree": 3, "disagree": 0}, "on_each_pair's_order": {"agree": 2, "disagree": 0, "too_close_to_tell": 1}}, "r²SCAN+rVV10 against rev-vdW-DF2": {"on_each_member's_sign": {"agree": 3, "disagree": 0}, "on_each_pair's_order": {"agree": 3, "disagree": 0}, "mean_difference": 0.147, "mean_absolute_difference_as_percent_of_the_mean_size": 7.4, "mean_absolute_difference_in_changes_between_members_as_percent_of_their_mean_size": 37.3}, "optB88-vdW against rev-vdW-DF2": {"on_each_member's_sign": {"agree": 3, "disagree": 0}, "on_each_pair's_order": {"agree": 3, "disagree": 0}, "mean_difference": -0.02, "mean_absolute_difference_as_percent_of_the_mean_size": 3.4, "mean_absolute_difference_in_changes_between_members_as_percent_of_their_mean_size": 20.5}, "RPBE against rev-vdW-DF2": {"on_each_member's_sign": {"agree": 3, "disagree": 0}, "on_each_pair's_order": {"agree": 2, "disagree": 0, "too_close_to_tell": 1}, "mean_difference": 1.12, "mean_absolute_difference_as_percent_of_the_mean_size": 56.7, "mean_absolute_difference_in_changes_between_members_as_percent_of_their_mean_size": 38.6}}}]}